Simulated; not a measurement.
{"material": "amorphous Al₅₆Si₄₄ oxynitride with 36% N", "family": "silicate glasses and oxynitrides", "design": {"base": "Al", "second": "Si", "second_percent": 44, "third": null, "third_percent": 0, "fourth": null, "fourth_percent": 0, "nitrogen": 36}, "nominal_atomic_percent": {"Al": 22.79, "N": 21.35, "O": 37.96, "Si": 17.9}, "method": "One cell of this glass, which learned potentials quenched from the melt and DFT then relaxed. One cell's values scatter about the glass's. Springs kept the hot anions from pairing. So fast a quench leaves more disorder than a real glass has, and the composition may really crystallise or unmix. VASP then calculated the cells in r²SCAN+rVV10 at one k-point, without spin. A cell counts as relaxed if no force is over 0.15 eV/Å. A learned potential proposes how the ions follow a strain or a field, and directions in which it slides are pinned. That can leave one cell's modulus a fifth too high. The moduli are Voigt's averages, an upper bound. Neighbours are counted within 1.32 times the cation's usual distance to its three nearest anions, and their means are over the cations. The mean bond length averages each kind of bond's median. The formation energy is from the elements' crystals and molecules, whose runs had their own cutoff and k-meshes, with no correction. The electrons' responses are plain r²SCAN's. The spectrum is of independent electrons on a finer mesh, with the empty bands raised by HSE06's shift. Tauc's line is fitted where α is 30,000 to 200,000 per cm, and no gap is given where it ends well below the cells' lowest transitions. The index is at 633 nm, from ε∞ in a finite field, with that spectrum's dispersion.", "check_against_measurements": {"summary": "Against measurements on dense films and bulk glasses of oxides and oxynitrides, this method's mean error, and its root-mean-square error in a change, were: density 1% low and 5% (45 cases); Young's modulus 18% low and 21% (29 cases); index 1% high and 3% (34 cases); dielectric constant κ 3% low and 37% (76 cases); Tauc gap 13% low and 23% (31 cases, and 1 with no value). Over amorphous materials of all sorts, they were 1% high and 2% for 50 bond lengths, and 1% high and 13% for 53 coordination numbers. No formation energy or thermal conductivity was compared.", "properties": {"density": {"bar": "met", "least_change_taken_as_resolved": "12%"}, "Young's modulus": {"bar": "missed, with an error in a change of 21% (23% among films), against a bar of 11% and 64% for predicting no change", "least_change_taken_as_resolved": "26%"}, "refractive index": {"bar": "missed, with an error in a change of 4.1% among films, against a bar of 3.5% and 19% for predicting no change", "least_change_taken_as_resolved": "7%"}, "dielectric constant κ": {"bar": "missed, with an error in a change of 37% (45% among films), against a bar of 15% and 90% for predicting no change", "least_change_taken_as_resolved": "57%"}, "Tauc gap": {"bar": "missed, with an error in a change of 23%, against a bar of 9% and 39% for predicting no change", "least_change_taken_as_resolved": "26%"}, "mean bond length": {"bar": "missed, with an error in a change of 2.7% among films, against a bar of 2% and 22% for predicting no change", "least_change_taken_as_resolved": "4%"}, "mean coordination number": {"bar": "missed, with an error in a change of 13% (15% among films), against a bar of 10% and 69% for predicting no change", "least_change_taken_as_resolved": "17%"}}}, "atoms_in_the_cell": {"Al": 23, "N": 21, "O": 39, "Si": 18}, "density_g_per_cm3": 2.947, "youngs_modulus_gpa": 174.78, "mean_coordination": 4.098, "mean_bond_length_angstrom": 1.763, "formation_energy_ev_per_atom": -2.389, "bulk_modulus_gpa": 128.698, "shear_modulus_gpa": 68.613, "failures": [], "structure_from_the_learned_potential": {"cubic_cell_side_angstrom": 10.476, "positions_angstrom": {"Al": [[6.802, 9.323, 9.441], [7.774, 5.068, 4.543], [4.364, 5.34, 3.165], [4.514, 2.75, 2.709], [8.911, 7.992, 8.427], [4.596, 7.939, 1.407], [0.147, 9.921, 9.871], [1.684, 6.655, 1.768], [1.341, 7.02, 8.924], [2.31, 9.665, 1.231], [1.022, 8.02, 4.786], [7.94, 0.924, 1.221], [7.623, 0.048, 6.786], [9.706, 2.435, 0.216], [1.084, 4.447, 9.27], [3.093, 5.301, 0.303], [10.327, 0.639, 5.327], [2.28, 5.523, 6.35], [7.097, 4.022, 1.563], [4.197, 2.745, 9.782], [5.075, 10.266, 3.44], [7.147, 5.539, 7.258], [0.011, 3.433, 5.307]], "N": [[6.443, 7.805, 1.555], [8.766, 10.269, 5.41], [5.516, 1.571, 3.59], [0.871, 5.631, 7.663], [4.234, 3.956, 4.436], [10.437, 3.042, 9.167], [5.199, 8.75, 8.792], [3.691, 9.518, 4.47], [4.571, 6.378, 10.433], [4.783, 7.115, 3.51], [4.316, 9.887, 1.554], [1.656, 4.13, 5.317], [6.359, 5.278, 5.672], [9.357, 4.841, 5.487], [0.758, 7.466, 3.09], [6.565, 9.207, 3.885], [4.281, 0.961, 9.382], [3.25, 10.016, 7.176], [7.315, 5.419, 0.392], [1.378, 5.947, 10.451], [8.036, 1.0, 3.032]], "O": [[2.562, 7.107, 5.279], [8.642, 6.515, 7.523], [0.449, 9.023, 0.961], [5.92, 6.158, 8.451], [10.366, 0.33, 8.361], [0.262, 1.968, 4.067], [2.929, 5.387, 2.096], [7.847, 7.911, 9.886], [1.629, 0.453, 2.254], [5.411, 2.976, 6.821], [6.58, 0.173, 0.223], [5.911, 10.282, 6.54], [2.015, 10.134, 9.877], [0.342, 2.758, 1.538], [10.397, 7.42, 5.961], [7.989, 2.678, 0.803], [2.816, 1.577, 5.322], [7.527, 3.701, 3.301], [2.816, 3.841, 9.816], [4.595, 2.075, 1.028], [3.009, 7.235, 8.388], [0.065, 8.263, 8.951], [7.599, 6.517, 3.582], [7.942, 9.373, 8.074], [9.204, 7.086, 1.377], [3.861, 5.06, 6.859], [9.414, 0.613, 0.279], [1.199, 9.897, 5.276], [2.037, 1.711, 8.118], [5.518, 3.827, 9.704], [7.537, 2.432, 5.45], [2.598, 2.699, 3.028], [4.829, 7.894, 6.298], [5.329, 4.276, 2.06], [7.664, 3.996, 7.79], [9.142, 9.176, 2.961], [7.531, 1.443, 7.827], [10.422, 2.046, 6.496], [2.813, 7.944, 1.284]], "Si": [[4.904, 0.534, 0.444], [10.091, 8.218, 2.135], [0.383, 1.824, 8.092], [8.083, 9.989, 3.893], [2.884, 0.405, 8.623], [2.791, 10.445, 5.567], [1.136, 1.909, 2.62], [5.005, 4.333, 5.966], [4.011, 7.889, 4.88], [4.535, 7.198, 8.882], [2.768, 3.098, 4.689], [9.977, 5.984, 6.572], [7.095, 2.129, 3.895], [6.489, 7.641, 3.258], [5.913, 5.34, 9.947], [7.03, 2.728, 7.043], [7.704, 7.012, 0.802], [4.843, 9.31, 7.177]]}}, "structure_relaxed_by_dft": {"cubic_cell_side_angstrom": 10.482, "positions_angstrom": {"Al": [[6.812, 9.33, 9.448], [7.782, 5.075, 4.541], [4.357, 5.35, 3.165], [4.512, 2.762, 2.71], [8.917, 7.993, 8.44], [4.601, 7.946, 1.397], [0.15, 9.919, 9.878], [1.674, 6.661, 1.754], [1.345, 7.022, 8.929], [2.305, 9.666, 1.235], [1.029, 8.035, 4.788], [7.95, 0.919, 1.225], [7.639, 0.041, 6.793], [9.709, 2.434, 0.214], [1.086, 4.446, 9.277], [3.098, 5.296, 0.301], [10.333, 0.642, 5.33], [2.283, 5.532, 6.354], [7.094, 4.02, 1.558], [4.19, 2.741, 9.792], [5.076, 10.278, 3.436], [7.16, 5.547, 7.26], [0.008, 3.436, 5.317]], "N": [[6.443, 7.796, 1.561], [8.775, 10.26, 5.409], [5.517, 1.577, 3.586], [0.87, 5.633, 7.669], [4.237, 3.96, 4.431], [10.435, 3.046, 9.17], [5.204, 8.755, 8.803], [3.698, 9.529, 4.478], [4.581, 6.38, 10.436], [4.783, 7.124, 3.519], [4.322, 9.892, 1.566], [1.655, 4.135, 5.328], [6.368, 5.275, 5.676], [9.362, 4.851, 5.49], [0.762, 7.477, 3.093], [6.569, 9.222, 3.878], [4.281, 0.958, 9.398], [3.255, 10.027, 7.182], [7.331, 5.414, 0.382], [1.378, 5.944, 10.454], [8.044, 1.009, 3.039]], "O": [[2.56, 7.119, 5.292], [8.649, 6.522, 7.523], [0.457, 9.015, 0.959], [5.933, 6.163, 8.453], [10.377, 0.323, 8.367], [0.268, 1.968, 4.072], [2.929, 5.399, 2.092], [7.855, 7.916, 9.898], [1.629, 0.451, 2.253], [5.407, 2.971, 6.817], [6.584, 0.169, 0.228], [5.928, 10.279, 6.547], [2.018, 10.143, 9.888], [0.348, 2.761, 1.531], [10.41, 7.432, 5.962], [7.995, 2.675, 0.807], [2.823, 1.581, 5.324], [7.521, 3.71, 3.302], [2.81, 3.839, 9.819], [4.59, 2.081, 1.035], [3.013, 7.236, 8.395], [0.066, 8.262, 8.961], [7.607, 6.535, 3.596], [7.952, 9.376, 8.082], [9.211, 7.08, 1.387], [3.867, 5.072, 6.859], [9.428, 0.607, 0.281], [1.202, 9.908, 5.281], [2.035, 1.712, 8.12], [5.513, 3.824, 9.716], [7.541, 2.435, 5.452], [2.598, 2.7, 3.031], [4.829, 7.901, 6.308], [5.331, 4.291, 2.061], [7.648, 3.999, 7.808], [9.128, 9.198, 2.924], [7.54, 1.441, 7.828], [10.429, 2.045, 6.498], [2.82, 7.947, 1.286]], "Si": [[4.903, 0.536, 0.454], [10.095, 8.223, 2.14], [0.377, 1.826, 8.099], [8.089, 10.0, 3.893], [2.886, 0.41, 8.629], [2.795, 10.456, 5.572], [1.137, 1.912, 2.622], [5.009, 4.339, 5.964], [4.012, 7.897, 4.886], [4.545, 7.2, 8.882], [2.77, 3.104, 4.697], [9.987, 5.994, 6.574], [7.094, 2.133, 3.895], [6.491, 7.65, 3.269], [5.923, 5.334, 9.949], [7.03, 2.727, 7.045], [7.711, 7.009, 0.806], [4.847, 9.318, 7.188]]}}, "run_times": ["melt and quench on the learned potential PET-MAD-S 1.6 (with VASP's single points, to correct its pressure), 6 runs (98 to 103 atoms): 5,752 to 10,807 s each on 4 vCPUs (AMD EPYC).", "r²SCAN+rVV10 relaxation in VASP, 6 runs (98 to 103 atoms): 232 to 333 s each on 16 vCPUs (AMD EPYC, Intel Xeon).", "r²SCAN response to a field in VASP, 4 runs (98 to 103 atoms): 477 to 880 s each on 16 vCPUs (AMD EPYC, Intel Xeon).", "r²SCAN+rVV10 force constants in VASP, 4 runs (98 to 103 atoms): 331 to 773 s each on 16 vCPUs (AMD EPYC, Intel Xeon).", "r²SCAN+rVV10 elastic constants in VASP, 6 runs (98 to 103 atoms): 529 to 1,042 s each on 16 vCPUs (AMD EPYC).", "HSE06 levels in VASP, 4 runs (98 to 103 atoms): 85 to 145 s each on 16 vCPUs (AMD EPYC, Intel Xeon).", "r²SCAN optical spectrum in VASP, 4 runs (98 to 103 atoms): 337 to 457 s each on 16 vCPUs (AMD EPYC, Intel Xeon)."]}